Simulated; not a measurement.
{"formula": "CuF2", "space_group": "Cmmm", "property": "orbital make-up of the electronic states", "method": {"name": "r²SCAN+U (U = 3 eV on Cu), with Löwdin's projections of the states", "program": "our DFT code", "known_error": "In our tests on eleven compounds of Cr to Ni, VASP's U, which acts on other orbitals than our DFT code's, gave the d states 1 to 9 points more of the valence edge, in one made the lowest empty state another band's, and moved the d states' centre up by up to 0.4 eV and the anion's p down by up to 0.6 in the five where those were compared, while another choice of orbitals often changes a share by 10 to 60% of itself."}, "notes": ["Our DFT code projects the states on free atoms' orbitals, made orthogonal by Löwdin's method, and our own script averages over energy, so counts and shares are approximate.", "A shell's centre is the mean energy of the middle 80% of its filled states, over all its element's atoms, and its marks are the means around their 10% and 90% points. Its count includes its share of the bonds, so a formally empty shell has one too.", "What a shell has below the lowest energy that is counted, as in the 2s bands of N, O and F, is left out, so its count can be short.", "Energies are from the valence-band top, and states are counted down to −12 eV. A shell may have gaps between its marks, so its centre is a mean and needn't be a level. Weight in a distant band can pull a mark far out, and the centre too.", "The U lowers the filled states of the shell that it acts on and raises the empty ones, so these figures depend on its size.", "The shares of the highest filled and the lowest empty state are means over any states that are degenerate with them. Those within 0.3 eV can differ, since a flatter band nearby can outweigh that state.", "The rest of the states lies in shells that aren't named, such as most elements' outer s, or in no orbital, as between the atoms. Most metals' empty p shells aren't projected on, so their neighbours' counts and shares take in part of that weight.", "The remaining notes are on the crystal's structure and ground state.", "In our tests on five chlorides and bromides, the gap in r²SCAN with a U was up to 1.5 eV too narrow. We have tested no fluoride, whose gap may be several eV too narrow.", "r²SCAN+U can choose the wrong magnetic order, or give one to a crystal that really has none."], "caution": "The crystal's structure or ground state is in some doubt; see the notes after the results.", "values": {"filled_shells": {"Cu 3d": {"electrons_per_atom": 9.1, "centre_eV": -2.62, "lower_mark_eV": -4.9, "upper_mark_eV": -0.7}, "F 2p": {"electrons_per_atom": 5.7, "centre_eV": -2.51, "lower_mark_eV": -5.1, "upper_mark_eV": -0.6}}, "shares_within_0.3_eV_of_the_valence_band_top_percent": {"Cu 3d": 52, "F 2p": 45, "the rest": 3}, "shares_within_0.3_eV_of_the_conduction_band_bottom_percent": {"Cu 3d": 79, "F 2p": 12, "the rest": 9}, "shares_of_the_highest_filled_state_percent": {"Cu 3d": 54, "F 2p": 43, "the rest": 3}, "shares_of_the_lowest_empty_state_percent": {"Cu 3d": 80, "F 2p": 8, "the rest": 12}}, "structure": {"cell": {"a": 3.887, "b": 4.902, "c": 3.705}, "sites": [["Cu", "2a", 0, 0, 0], ["F", "2b", 0.5, 0, 0], ["F", "2d", 0, 0, 0.5]], "relaxed_in": "r²SCAN+U (U = 3 eV on Cu)", "starting_structure": "a calculated one from the Open Quantum Materials Database"}, "ground_state": {"method": "r²SCAN+U", "program": "our DFT code", "energy_above_hull_meV_per_atom": 104, "magnetic_order": "antiferromagnetic"}, "notes_on_the_results": {"notes": ["The remaining notes are on the crystal's structure and ground state.", "The crystal's relaxation began in space group P-1 with 3 atoms in the primitive cell, and ended within 0.03 Å of the higher symmetry of space group Cmmm.", "The crystal lies 104 meV per atom above another structure of this formula, a measured one (COD 1533167) in space group P2_1/c.", "The electrons with a U may settle in several states, and this is the lowest that a search found in this cell."]}, "run_times": {"this_property": ["Our DFT code, r²SCAN+U single point with density of states (6 atoms, 288 k-points, 2,592-point k-mesh for the density of states, spin-polarised): 26 s on 16 vCPUs (Intel Xeon)."]}}